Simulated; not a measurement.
{"formula": "SrZrCu4Al2", "space_group": "P-6m2", "property": "orbital make-up of the electronic states", "method": {"name": "r²SCAN, with Löwdin's projections of the states", "program": "our DFT code", "known_error": "In our tests on 61 crystals, our DFT code and VASP agreed within 0.05 eV on a centre and 1 point on a share nine times in ten, but another choice of orbitals often changes a share by 10 to 60% of itself, and typically moves a centre by 0.1 eV, or by 0.3 for an early metal's d and 0.7 for a metal's p."}, "notes": ["Our DFT code projects the states on free atoms' orbitals, made orthogonal by Löwdin's method, and our own script averages over energy, so counts and shares are approximate.", "A shell's centre is the mean energy of the middle 80% of its filled states, over all its element's atoms, and its marks are the means around their 10% and 90% points. Its count includes its share of the bonds, so a formally empty shell has one too.", "Energies are from the Fermi level, and states are counted down to −12 eV, or −17 for Zr 4d and Al 3p. A shell may have gaps between its marks, so its centre is a mean and needn't be a level. Weight in a distant band can pull a mark far out, and the centre too.", "Densities of states are of both spins, and are converged to about 5%, except beside narrow peaks and in dips. Those at the Fermi level are averaged over about 0.1 eV, so beside a steep edge they take in its tail.", "The rest of the states lies in shells that aren't named, such as most elements' outer s, or in no orbital, as between the atoms. Most metals' empty p shells aren't projected on, so their neighbours' counts and shares take in part of that weight.", "The empty d shell of Sr is projected on for the shares, and not for the counts.", "The d shell of Sr is wide enough to take in part of the neighbours' states, so its weight at the Fermi level can be too high.", "The remaining notes are on the crystal's structure and ground state.", "r²SCAN can give a metal moments that are too large, or that the real one lacks, and can choose the wrong order."], "caution": "The crystal's structure or ground state is in some doubt; see the notes after the results.", "structure": {"cell": {"a": 4.274, "c": 9.028}, "sites": [["Sr", "1a", 0, 0, 0], ["Zr", "1d", "1/3", "2/3", 0.5], ["Cu", "2g", 0, 0, 0.348], ["Cu", "2h", "1/3", "2/3", 0.2159], ["Al", "2i", "2/3", "1/3", 0.3055]], "relaxed_in": "r²SCAN", "starting_structure": "a calculated one from the Open Quantum Materials Database"}, "values": {"filled_shells": {"Zr 4d": {"electrons_per_atom": 3.4, "centre_eV": -2.44, "lower_mark_eV": -5.4, "upper_mark_eV": -0.3}, "Cu 3d": {"electrons_per_atom": 9.7, "centre_eV": -3.39, "lower_mark_eV": -4.3, "upper_mark_eV": -2.6}, "Al 3p": {"electrons_per_atom": 2.8, "centre_eV": -2.78, "lower_mark_eV": -5.7, "upper_mark_eV": -0.5}}, "states_at_the_fermi_level_per_eV_per_atom": 0.37, "mean_states_per_eV_per_atom_in_ranges_from_the_fermi_level": {"−1.5 to 0 eV": 0.5, "−0.3 to 0 eV": 0.49, "0 to 0.3 eV": 0.31, "0 to 1.5 eV": 0.36}, "shares_at_the_fermi_level_percent": {"Zr 4d": 28, "Al 3p": 24, "Sr 4d": 17, "Cu 3d": 10, "the rest": 21}, "states_at_the_fermi_level_per_eV_per_atom_of_its_element": {"Sr 4d": 0.49, "Zr 4d": 0.82, "Cu 3d": 0.076, "Al 3p": 0.35}}, "ground_state": {"method": "r²SCAN", "program": "our DFT code", "energy_above_hull_meV_per_atom": 79, "magnetic_order": "ferromagnetic", "kind_of_order_is_decided_in_this_method": false}, "notes_on_the_results": {"notes": ["Within 1.5 eV of the Fermi level the density of states, per eV and atom and averaged over about 0.1 eV, is highest (0.67) at +0.70 eV. It stays above half of that from +0.28 to +0.93 eV. Within 1.5 eV of the Fermi level it is lowest (0.13) at +1.20 eV.", "The remaining notes are on the crystal's structure and ground state.", "The magnetic order is undecided, since no order with opposed spins was tried."]}, "run_times": {"this_property": ["Our DFT code, r²SCAN single point with density of states, 2 runs (8 atoms, 400 k-points, 2,592-point k-mesh for the density of states, spin-polarised): 49 to 50 s each on 16 vCPUs (AMD EPYC).", "Of these, the runs added for the analysis of the shells (methods run: r²SCAN) used 13 vCPU-minutes.", "Of these, the runs added for the analysis of the Fermi level (methods run: r²SCAN) used 13 vCPU-minutes.", "A calculation may also rest on runs that weren't added for it."]}}